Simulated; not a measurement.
{"material": "amorphous Zr₆₁Sr₃₉ oxide", "nominal_atomic_percent": {"O": 61.69, "Sr": 14.94, "Zr": 23.37}, "how_its_cells_were_made": "The learned potential PET-MAD-S 1.6 cooled 6 melts of about 100 atoms (starting temperature 4000 to 4400 K) at 89 to 97 K/ps, with its pressure corrected to DFT's, to 45% of their starting temperature, and then to 300 K in a few ps. VASP, in r²SCAN+rVV10 without spin, then relaxed each glass's atoms and volume at 0 K. Springs kept the hot anions from pairing. So fast a quench leaves more disorder than a real glass has, and the composition may really crystallise or unmix.", "cells": 6, "density": {"method": "The volume that VASP's r²SCAN+rVV10 gave after the learned potential's quench.", "known_error": "It was 4% from the measured density (root mean square) in 45 oxide glasses and dense films.", "g_per_cm3": 4.96}, "thermal_conductivity": {"method": "Calculated by the harmonic theory of Allen and Feldman, in r²SCAN+rVV10 without spin, by our plane-wave PAW DFT code. That relaxed each cell's atoms again at its volume, to 0.003 eV/Å, and found its force constants by perturbation theory, at 500 eV and Γ. They were interpolated to 4×4×4 wavevectors, with the long-ranged forces of the Born charges. A mode's diffusivity sums its couplings to the others by the heat flux, and we gave that sum's delta function a Gaussian's standard deviation of 0.94 to 0.99 meV, which is four spacings of the lower half of the modes. The modes have Bose–Einstein statistics, and the structure is frozen at every temperature. Anharmonicity, the long free paths of sound waves, any electrons' heat and a film's interfaces are left out.", "known_error": "It usually reads low, and it failed its check on films. For about 55 bulk oxide glasses at room temperature, it gave a median 0.8 of the measured value, and 0.65 to 1.1 for eight in ten. About a quarter of those were measured as diffusivities, which we multiplied by our own heat capacities. For 19 oxide and nitride films the median was 0.8 too, but that range was 0.5 to 1.6, and it predicted the changes between one laboratory's films no better than assuming none. In–Zn and In–Ga–Zn oxides read 0.45 to 0.75, and no oxide of Hf or Zr could be checked. Other temperatures are nearly unchecked, and the cold values can be much lower still, as Si₃N₄'s was at 100 K.", "numerical_tests": "In tests on three to fourteen oxide cells each, other k-points, a higher cutoff or HSE06 moved the value at 300 K by under 2%. Twice the atoms moved Al₂O₃'s by 2%, and SiO₂'s by −1 ± 8%. VASP's force constants, with our own sum, agreed within 3% in two cells.", "at_300_k_w_per_m_k": 0.789, "its_standard_error_over_the_cells": 0.01, "by_cell_at_300_k_w_per_m_k": {"1": 0.801, "2": 0.775, "3": 0.806, "4": 0.779, "5": 0.828, "6": 0.742}, "thermal_diffusivity_at_300_k_mm2_per_s": 0.355, "by_temperature_w_per_m_k": {"100 K": 0.435, "150 K": 0.579, "200 K": 0.677, "250 K": 0.743, "300 K": 0.789, "400 K": 0.843, "500 K": 0.873, "600 K": 0.89}}, "minimum_thermal_conductivity": {"method": "Cahill and Pohl's formula, for comparison, with the speeds of sound from Voigt's averages of VASP's r²SCAN+rVV10 elastic constants. For those a learned potential proposed how the ions follow a strain.", "known_error": "For about 75 oxides and nitrides, the value at 300 K was a median 1.0 times the measured one, and 0.7 to 1.6 for eight in ten. Such cells' Young's moduli average about a fifth under the measured ones, so the speeds are probably a tenth low.", "longitudinal_and_transverse_speeds_km_per_s": [5.13, 2.57], "at_300_k_w_per_m_k": 0.85, "at_high_temperature_w_per_m_k": 0.94}, "thermodynamics": {"method": "Our harmonic sums over the same r²SCAN+rVV10 modes of our DFT code, at constant volume.", "known_error": "They weren't checked against measurements. They leave out anharmonicity, expansion, the glass transition and the configurational entropy.", "heat_capacity_j_per_g_k": {"100 K": 0.202, "150 K": 0.296, "200 K": 0.365, "250 K": 0.414, "300 K": 0.448, "400 K": 0.491, "500 K": 0.514, "600 K": 0.528}, "vibrational_entropy_at_300_k_j_per_k_and_mole_of_atoms": 22.2, "zero_point_energy_mev_per_atom": 60.4}, "vibrations": {"method": "Our sums over the same harmonic r²SCAN+rVV10 modes and Allen–Feldman diffusivities of our DFT code, with the cells pooled. A participation ratio is 1 where all atoms share a mode's energy equally.", "known_error": "They weren't checked against measurements. In four cells of various glasses, VASP's wavenumbers agreed within about 5 cm⁻¹ (root mean square). So small a cell describes the lowest band poorly, and overstates a localised mode's participation ratio.", "columns": ["per cent of the modes", "their mean diffusivity in mm²/s", "per cent of the conductivity at 300 K", "their mean participation ratio at Γ", "per cent of the infrared intensity at Γ, by the Born charges of every cell"], "by_wavenumber_per_cm": {"0 to 50": [2.1, 0.86, 6.4, 0.17, 0.3], "50 to 100": [8.6, 0.544, 16.3, 0.26, 1.3], "100 to 150": [11.5, 0.452, 17.8, 0.3, 2.2], "150 to 200": [10.5, 0.38, 13.4, 0.39, 4.6], "200 to 250": [9.4, 0.308, 9.3, 0.43, 6.9], "250 to 300": [9.0, 0.284, 7.9, 0.4, 10.6], "300 to 350": [8.0, 0.272, 6.3, 0.37, 13.9], "350 to 400": [7.4, 0.271, 5.5, 0.33, 13.0], "400 to 450": [6.9, 0.273, 4.8, 0.31, 10.6], "450 to 500": [6.2, 0.262, 3.8, 0.27, 12.7], "500 to 550": [5.9, 0.253, 3.2, 0.25, 10.7], "550 to 600": [4.3, 0.247, 2.1, 0.26, 6.5], "600 to 650": [2.5, 0.228, 1.0, 0.22, 2.4], "650 to 700": [3.0, 0.249, 1.2, 0.23, 2.1], "700 to 750": [3.0, 0.185, 0.8, 0.16, 1.3], "750 to 800": [1.5, 0.108, 0.2, 0.08, 0.8], "800 to 850": [0.2, 0.051, 0.0, 0.04, 0.2]}}, "dielectric_response": {"method": "Perturbation theory in r²SCAN+rVV10 by our DFT code, on a shifted 2×2×2 mesh, with the ions' part from the harmonic modes at Γ. One soft mode can dominate that part in a cell, so these are medians over every cell.", "known_error": "These weren't themselves checked against measurements. In 356 oxide cells both constants were a median 2% above those of a method in VASP, whose static constant erred by about 25% against measured oxides. That one was 1.6 to 1.8 times too high for five of nine films with much La or Zr, and only 0.4 to 0.6 of the four highest measured constants, those of Nb₂O₅, SrTa₂O₆, LaLuO₃ and a bismuth borate.", "electronic_dielectric_constant": 3.92, "static_dielectric_constant": 19.2, "mean_born_charges_e": {"O": -2.42, "Sr": 2.56, "Zr": 4.75}}, "run_times": ["r²SCAN+rVV10 relaxation, perturbation theory with a field and Allen–Feldman sums in our DFT code, 6 runs (99 to 102 atoms): 400 to 1,043 s each on 16 vCPUs (AMD EPYC)."]}